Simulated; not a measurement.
{"formula": "V6FeIr", "space_group": "Amm2", "property": "magnetic ground state among collinear orders", "method": {"name": "r²SCAN", "program": "dft", "known_error": "On metals of V to Ni other than oxides and halides in our tests, it told rightly whether a magnet has a net moment or is an antiferromagnet in 82 of 96, made strong magnets' net moments 14% too large on average, and gave moments to 13 of 22 that have no magnetic order. Its competing phases and elements may have used any of our builds. Put on one zero, their energies agreed within 0.13 meV per atom in nine of ten, but about one magnetic run in fifty ended in another state."}, "notes": ["The moments are spins alone, and a site's is that within a sphere whose radius is about 0.4 of its atom's shortest bond.", "A label such as V1 counts that element's sites, in the structure's order.", "The values with spin–orbit coupling rest on a further run, with no atom moved and the spins started along c. All the others leave it out.", "The polarisation is averaged over about 0.1 eV.", "Moments that are too large can reverse the polarisation's sign, as they do in iron.", "r²SCAN puts the magnetic metals Cr, Fe and Co too low in energy beside many of their compounds, so one that has been made can seem unstable, most of all where that element is among its competing phases.", "In our tests r²SCAN made most magnetic metals' net moments too large, a few by over half. A weak moment can be several times too large, and even a large one may not be real."], "caution": "Some of these results are doubtful; see the notes after them.", "values": {"magnetic_order": "ferrimagnetic", "kind_of_order_is_decided_in_this_method": true, "net_moment_μB_per_formula_unit": 0.69, "magnetisation_T": 0.077, "site_moments_μB": {"V1": 0.61, "V2": 0.62, "V3": -0.55, "V4": -0.56, "Fe": 1.86, "Ir": 0.14}, "spin_polarisation_at_fermi_level_percent": 23, "with_spin_orbit": {"sizes_of_spin_moments_μB": {"V": 0.57, "Fe": 1.87}, "net_spin_moment_μB_per_formula_unit": 0.8}, "without_it_on_the_same_k_points": {"sizes_of_spin_moments_μB": {"V": {"from": 0.54, "to": 0.64}, "Fe": 1.87}, "net_spin_moment_μB_per_formula_unit": 0.81}, "list_of_orders": [{"order": "parallel spins on Fe with V3 and V4 opposed", "energy_meV_per_magnetic_atom": 0}, {"order": "spins opposed in all of the Fe–Fe pairs at 4.18 Å and all at 5.13 Å", "energy_meV_per_magnetic_atom": 10.7}, {"order": "spins opposed in none of the Fe–Fe pairs at 4.18 Å and all at 5.13 Å", "energy_meV_per_magnetic_atom": 11.7}, {"order": "spins opposed in all of the Fe–Fe pairs at 4.18 Å and none at 5.13 Å", "energy_meV_per_magnetic_atom": 12.3}]}, "structure": {"cell": {"a": 4.18, "b": 5.935, "c": 8.374}, "sites": [["V", "2a", 0, 0, 0], ["V", "2b", 0.5, 0, 0.2508], ["V", "4d", 0, 0.2428, 0.2495], ["V", "4e", 0.5, 0.2511, 0.5002], ["Fe", "2a", 0, 0, 0.4988], ["Ir", "2b", 0.5, 0, 0.7485]], "relaxed_in": "r²SCAN", "starting_structure": "a calculated one from the Alexandria database"}, "ground_state": {"method": "r²SCAN", "program": "dft", "energy_above_hull_meV_per_atom": 52}, "notes_on_the_results": {"notes": ["By their coarse meshes of k-points, the list's energies can be several meV off.", "Another structure of this formula, one from OQMD in space group Pm-3, lies 49 meV per atom below the crystal.", "Spins are opposed in all of the Fe–V3 pairs at 2.54 Å and in all of the V1–V3 pairs at 2.54 Å.", "This is the lowest state found from 59 collinear starts. The list's distances and energies, per V or Fe atom, are from rougher runs with fewer k-points, on the structure relaxed from parallel spins. With the two compared states relaxed and with the full k-points, the best other state whose large spins aren't parallel lies 9.9 meV per V or Fe atom higher. The list leaves out the state without moments, which lies at +16.9."]}}